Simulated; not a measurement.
{"formula": "Y3CuSiSe7", "space_group": "P6_3", "property": "second-order optical susceptibility", "method": {"name": "r²SCAN perturbation theory to third order, for the electrons at low frequency with the ions held", "program": "The DFT code, with our own scripts for the figures over directions", "known_error": "In our tests on 17 crystals with gaps over 1.5 eV in r²SCAN, a main entry was typically 15% from the one measured with infrared light and at worst 3 times it, in NaNO₂, and small entries were far rougher."}, "notes": ["The response has local fields but no excitons, and keeps r²SCAN's own gap, which is about 1.9 eV on its k-mesh, though a mesh can miss the band edges.", "d is half of χ⁽²⁾, in Voigt's notation with x along a and z along c. Symmetry, and Kleinman's at low frequency, gives the entries that aren't listed, and all change sign in the inverted crystal.", "A powder's d is Kurtz and Perry's root mean square over orientations, which ignores phase matching. The largest d is a size, without its sign.", "Copper's filled 3d levels lie too high in r²SCAN, which often makes the gap far too narrow, so the electrons' response may be several times too large.", "The remaining notes are on the crystal's structure and ground state.", "r²SCAN puts Cu's and Ag's filled d levels too high, so such a compound's gap is typically 0.6 to 1.1 eV too narrow, and can close."], "structure": {"cell": {"a": 10.311, "c": 6.033}, "sites": [["Y", "6c", 0.1344, 0.3565, 0], ["Cu", "2a", 0, 0, 0.4474], ["Si", "2b", "1/3", "2/3", 0.5906], ["Se", "2b", "1/3", "2/3", 0.2169], ["Se", "6c", 0.1002, 0.26, 0.4642], ["Se", "6c", 0.1013, 0.5784, 0.7429]], "relaxed_in": "r²SCAN", "starting_structure": "a calculated one from the Materials Project"}, "values": {"powder_d_pm_per_V": 4.97, "largest_d_with_pump_and_harmonic_polarised_alike_pm_per_V": 9.1, "light_polarised_for_that_d": "along c", "d_pm_per_V": {"d33": 9.1, "d31": 2.22}, "refractive_indices_for_light_polarised": {"across c": 2.845, "along c": 2.781}, "miller_ratio_pm_per_V": 0.015}, "ground_state": {"method": "r²SCAN", "program": "dft", "energy_above_hull_meV_per_atom": 0, "magnetic_order": "none"}, "notes_on_the_results": {"notes": ["Miller's ratio is the powder's d over the cube of the mean linear susceptibility. The run bounds its own numerical error at 0.01 pm/V in an entry of d."]}, "run_times": {"this_property": ["r²SCAN DFPT Raman tensors and χ⁽²⁾ with their ground state (24 atoms, 36 k-points, further k-points of its own for the field's response): 8.9 min on 16 vCPUs (Intel Xeon)."]}}